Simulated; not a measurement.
{"formula": "TiVAl6", "space_group": "P4/mmm", "property": "electric field gradients and quadrupole couplings", "method": {"name": "r²SCAN", "program": "dft", "known_error": "In our tests on 74 crystals, none a known magnet or with a U, 83 quadrupole couplings lay typically 10% from the measured ones, but small ones can be far off, and in four salts with nearly degenerate d orbitals Fe's Mössbauer splittings were mostly 1.6 to 3 times too large."}, "notes": ["The gradients are for atoms at rest. Vzz is the tensor's principal value of largest size. A coupling is the size of eQVzz/h, for the isotope's tabulated quadrupole moment Q (Stone, IAEA, INDC(NDS)-0833, 2021). A site's number counts its element's sites in the structure's order.", "The gradients are those of the magnetic state, whose order, uneven filling of the orbitals or slight distortion can give a site a gradient or an asymmetry that the structure's symmetry forbids. Where it makes a site's atoms differ, the largest is given. An NQR line leaves out the hyperfine field of that order, which would split it.", "The remaining notes are on the crystal's structure and ground state.", "r²SCAN can give a metal moments that are too large, or that the real one lacks, and can choose the wrong order."], "caution": "Some of these results are doubtful; see the notes after them.", "values": {"sites": {"Ti": {"Vzz_1e21_V_per_m2": -0.15, "asymmetry": 0.0, "isotope": "49Ti", "quadrupole_coupling_size_MHz": 0.899, "highest_NQR_line_MHz": 0.193}, "V": {"Vzz_1e21_V_per_m2": 2.47, "asymmetry": 0.0, "isotope": "51V", "quadrupole_coupling_size_MHz": 3.1, "highest_NQR_line_MHz": 0.665}, "Al1": {"Vzz_1e21_V_per_m2": 1.83, "asymmetry": 0.0, "Vzz_axis": "along c", "isotope": "27Al", "quadrupole_coupling_size_MHz": 6.47, "highest_NQR_line_MHz": 1.94}, "Al2": {"Vzz_1e21_V_per_m2": 1.03, "asymmetry": 0.0, "Vzz_axis": "along c", "isotope": "27Al", "quadrupole_coupling_size_MHz": 3.66, "highest_NQR_line_MHz": 1.1}, "Al3": {"Vzz_1e21_V_per_m2": 1.64, "asymmetry": 0.02, "Vzz_axis": "at right angles to c", "isotope": "27Al", "quadrupole_coupling_size_MHz": 5.81, "highest_NQR_line_MHz": 1.74}}}, "structure": {"cell": {"a": 3.967, "c": 7.754}, "sites": [["Ti", "1a", 0, 0, 0], ["V", "1b", 0, 0, 0.5], ["Al", "1c", 0.5, 0.5, 0], ["Al", "1d", 0.5, 0.5, 0.5], ["Al", "4i", 0, 0.5, 0.2569]], "relaxed_in": "r²SCAN", "starting_structure": "a calculated one from the Alexandria database"}, "ground_state": {"method": "r²SCAN", "program": "dft", "energy_above_hull_meV_per_atom": 74, "magnetic_order": "ferromagnetic"}, "notes_on_the_results": {"notes": ["By Löwdin's projections, Al1's p orbital along the axis of Vzz holds 0.66 electrons, and the two across it 0.80 each on average; Al2's p orbital along the axis of Vzz holds 0.71 electrons, and the two across it 0.81 each on average; Al3's p orbital along the axis of Vzz holds 0.67 electrons, and the two across it 0.80 each on average. These counts move charge from anions to cations, so they compare only between sites with like neighbours, and to about 0.03 electron. In our tests an imbalance of under 0.2 electron followed the gradient poorly.", "At Ti and V, a coarser mesh of k-points may change the gradient by up to a quarter, or by 0.04 × 10²¹ V/m² where it is small.", "The remaining notes are on the crystal's structure and ground state.", "Another structure of this formula, one built by analogy with a form of TiTaAl₆, in space group P4/mmm too but with its atoms arranged differently, lies 66 meV per atom below the crystal."]}, "run_times": {"this_property": ["r²SCAN single point with electric field gradients, 2 runs (8 atoms, spin-polarised): 15 s (1,536 k-points) and 19 s (3,150 k-points) on 16 vCPUs (AMD EPYC).", "r²SCAN single point (8 atoms, 784 k-points, spin-polarised): 34 s on 4 vCPUs (AMD EPYC).", "Together these used 11 vCPU-minutes."]}}